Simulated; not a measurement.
{"formula": "Au4InBi2Sb", "space_group": "I4/mmm", "property": "Mössbauer parameters", "of": {"nucleus": "121Sb"}, "method": {"name": "r²SCAN+rVV10", "program": "dft", "known_error": "In our tests its isomer shifts missed 16 measured ones by 0.5 mm/s on average, and its quadrupole couplings missed 83 measured ones of various elements, three of them Sb's, by 10% in the median."}, "notes": ["The parameters are for atoms at rest. Velocities are for the γ ray of 37.13 keV. The coupling is eQVzz, for the ground level's tabulated quadrupole moment Q of −543 mb (Stone, IAEA, INDC(NDS)-0833, 2021).", "The isomer shift is against InSb, from the density at the nucleus by a straight line that is fitted to the measured shifts of 16 sites. In our tests that line put InSb itself at +0.47 mm/s, and not at zero. How well it ranks similar crystals hasn't been tested.", "Spin–orbit coupling is left out, which can move the gradients at and beside Au, In, Bi and Sb. In our tests it moved some heavy elements' by next to nothing, and Bi's in Bi₂Se₃ by over half."], "caution": "Some of these results are doubtful; see the notes after them.", "structure": {"cell": {"a": 5.766, "c": 11.496}, "sites": [["Au", "4c", 0, 0.5, 0], ["Au", "4e", 0, 0, 0.2454], ["In", "2a", 0, 0, 0], ["Bi", "4d", 0, 0.5, 0.25], ["Sb", "2b", 0, 0, 0.5]], "relaxed_in": "r²SCAN+rVV10", "starting_structure": "a calculated one from the Alexandria database"}, "values": {"sites": {"Sb": {"isomer_shift_mm_per_s": -2.06, "quadrupole_coupling_mm_per_s": -2.22, "Vzz_1e21_V_per_m2": 5.07, "asymmetry": 0.01, "Vzz_axis": "along c (towards a neighbouring Au)"}}}, "ground_state": {"method": "r²SCAN+rVV10", "program": "dft", "energy_above_hull_meV_per_atom": 63, "magnetic_order": "none"}, "notes_on_the_results": {"notes": ["At Sb, a coarser mesh of k-points changes the quadrupole coupling by 0.34 mm/s.", "By Löwdin's projections, Sb's valence shell holds 1.86 s and 3.40 p electrons, of which the p orbital along the axis of Vzz holds 1.11 electrons, and the two across it 1.14 each on average. These counts move charge from anions to cations, so they compare only between sites with like neighbours, and to about 0.03 electron. In our tests an imbalance of under 0.2 electron followed the gradient poorly. In a few test crystals an s electron was worth about −19 mm/s of shift, and a p electron +1.", "The remaining notes are on the crystal's structure and ground state.", "The crystal's relaxation began in space group Fmmm with 8 atoms in the primitive cell, and ended within 0.03 Å of the higher symmetry of space group I4/mmm."]}, "run_times": {"this_property": ["r²SCAN+rVV10 single point with electric field gradients, 2 runs (8 atoms): 16 s (972 k-points) and 20 s (2,025 k-points) on 16 vCPUs (AMD EPYC).", "r²SCAN+rVV10 single point (8 atoms, 576 k-points): 14 s on 16 vCPUs (AMD EPYC).", "Together these used 13 vCPU-minutes."]}}